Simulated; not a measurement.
{"formula": "Ca2Au7", "space_group": "Cmcm", "property": "orbital make-up of the electronic states", "method": {"name": "r²SCAN, with Löwdin's projections of the states", "program": "our DFT code", "known_error": "In our tests on 61 crystals, our DFT code and VASP agreed within 0.05 eV on a centre and 1 point on a share nine times in ten, but another choice of orbitals often changes a share by 10 to 60% of itself, and typically moves a centre by 0.1 eV, or by 0.3 for an early metal's d and 0.7 for a metal's p."}, "notes": ["Our DFT code projects the states on free atoms' orbitals, made orthogonal by Löwdin's method, and our own script averages over energy, so counts and shares are approximate.", "A shell's centre is the mean energy of the middle 80% of its filled states, over all its element's atoms, and its marks are the means around their 10% and 90% points. Its count includes its share of the bonds, so a formally empty shell has one too.", "Energies are from the Fermi level, and states are counted down to −12 eV. A shell may have gaps between its marks, so its centre is a mean and needn't be a level. Weight in a distant band can pull a mark far out, and the centre too.", "Densities of states are of both spins, and are converged to about 5%, except beside narrow peaks and in dips. Those at the Fermi level are averaged over about 0.1 eV, so beside a steep edge they take in its tail.", "The empty d shell of Ca is projected on for the shares, and not for the counts.", "The d shell of Ca is wide enough to take in part of the neighbours' states, so its weight at the Fermi level can be too high.", "These states are calculated without spin–orbit coupling, which would split Au 5d."], "caution": "Some of these results are doubtful; see the notes after them.", "values": {"filled_shells": {"Au 5d": {"electrons_per_atom": 9.8, "centre_eV": -4.52, "lower_mark_eV": -6.3, "upper_mark_eV": -2.8}}, "states_at_the_fermi_level_per_eV_per_atom": 0.3, "mean_states_per_eV_per_atom_in_ranges_from_the_fermi_level": {"−1.5 to 0 eV": 0.28, "−0.3 to 0 eV": 0.3, "0 to 0.3 eV": 0.28, "0 to 1.5 eV": 0.37}, "shares_at_the_fermi_level_percent": {"Ca 3d": 20, "Au 5d": 18, "the rest": 62}, "states_at_the_fermi_level_per_eV_per_atom_of_its_element": {"Ca 3d": 0.27, "Au 5d": 0.07}}, "structure": {"cell": {"a": 9.384, "b": 5.513, "c": 14}, "sites": [["Ca", "8f", 0, 0.1852, 0.1136], ["Au", "4c", 0, 0.6728, 0.25], ["Au", "8g", 0.248, 0.9276, 0.25], ["Au", "16h", 0.1589, 0.3175, 0.573]], "relaxed_in": "r²SCAN", "starting_structure": "a calculated one from the Open Quantum Materials Database"}, "ground_state": {"method": "r²SCAN", "program": "our DFT code", "energy_above_hull_meV_per_atom": 0, "magnetic_order": "none"}, "notes_on_the_results": {"notes": ["Within 1.5 eV of the Fermi level the density of states, per eV and atom and averaged over about 0.1 eV, is highest (0.45) at +0.55 eV. Within 1.5 eV of the Fermi level it is lowest (0.21) at −1.10 eV.", "The rest of the states lies in shells that aren't named, such as most elements' outer s, or in no orbital, as between the atoms. At the Fermi level it is so large that the named shells are a poor description. Most metals' empty p shells aren't projected on, so their neighbours' counts and shares take in part of that weight."]}, "run_times": {"this_property": ["Our DFT code, r²SCAN single point with density of states, 2 runs (18 atoms, 192 k-points, 980-point k-mesh for the density of states): 97 s to 2.0 min each on 16 vCPUs (Intel Xeon).", "Of these, the runs added for the analysis of the shells (methods run: r²SCAN) used 33 vCPU-minutes.", "Of these, the runs added for the analysis of the Fermi level (methods run: r²SCAN) used 26 vCPU-minutes.", "A calculation may also rest on runs that weren't added for it."]}}